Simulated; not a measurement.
{"formula": "Zr2Co", "space_group": "I4/mcm", "property": "relaxed structure and ground state", "method": {"name": "PBEsol", "program": "VASP 6.6.1", "in_general": "The crystal is relaxed with density functional theory in VASP, a plane-wave PAW code, using PBEsol, a GGA functional, with spin. DFT starts from a learned potential's guess (PET-MAD or PET-OMat) where that lies near the starting structure, and from the starting structure too where the guess goes far. A few collinear magnetic orders are tried wherever a moment survives, and the relaxation keeps the starting symmetry unless such an order lowers it. All this is at 0 K, for perfectly ordered crystals, without zero-point energy, spin–orbit coupling, a Hubbard U or long-range dispersion forces. VASP gives the energies, forces and stresses, and our own optimiser moves the atoms and the cell, with the stress corrected for the finite cutoff."}, "values": {"volume_Å3_per_atom": 17.66, "density_g_per_cm3": 7.56, "formation_energy_eV_per_atom": -0.285, "band_gap_eV": 0.0, "magnetic_order": "none"}, "structure": {"cell": {"a": 6.261, "c": 5.407}, "sites": [["Zr", "8h", 0.1706, 0.6706, 0], ["Co", "4a", 0, 0, 0.25]], "relaxed_in": "PBEsol", "starting_structure": "a measured one from the Crystallography Open Database", "before_relaxation": {"space_group": "I4/mcm", "cell": {"a": 6.364, "c": 5.518}, "sites": [["Zr", "8h", 0.1704, 0.6704, 0], ["Co", "4a", 0, 0, 0.25]]}}, "measured": ["Measured at an unlisted temperature: a = 6.364 Å and c = 5.518 Å (Havinga et al., Journal of the Less-Common Metals 27, 169, 1972; COD 1524514). The relaxed volume is 5.2% smaller. In the measured cell, the relaxed fractional coordinates put every atom within 0.01 Å of its measured place."], "notes_on_the_results": {"notes": ["Relaxed Zr₂Co: space group I4/mcm, 6 atoms in the primitive cell, 17.66 Å³ per atom, 7.56 g/cm³", "Neighbours: Zr has 4 Co at 2.69 Å and 11 Zr at 3.02 to 3.45 Å. Co has 8 Zr at 2.69 Å and 2 Co at 2.70 Å.", "Formation energy: −0.285 eV per atom, from hcp Zr (space group P6_3/mmc) and ferromagnetic hcp Co (space group P6_3/mmc).", "Magnetism: no moments. No lower state came from starting with parallel or opposed spins.", "Band gap (PBEsol): none, so it is a metal. The density of states at the Fermi level, averaged over about 0.1 eV, is 1.31 per eV per atom."]}, "run_times": {"this_calculation": ["VASP, PBEsol single point, 9 runs: from 21 s (6 atoms, 6×6×6 k-mesh, light settings) to 4.1 min (12 atoms, 108 k-points, spin-polarised, light settings) on 16 vCPUs, summing to 15 min.", "The learned potential PET-OMat, finite-difference Hessian to precondition DFT's relaxation, 2 runs (6 atoms): 7 to 8 s each on 4 vCPUs (AMD EPYC).", "VASP, PBEsol relaxation, 2 runs (6 atoms, 4 steps): 97 s (192 k-points) and 2.5 min (8×8×8 k-mesh) on 16 vCPUs.", "VASP, PBEsol single point with band energies (6 atoms, 8×8×8 k-mesh, bands at 106 k-points): 74 s on 16 vCPUs (AMD EPYC).", "Together these used 5.3 vCPU-hours."]}}